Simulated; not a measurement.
{"formula": "CaAlTaO5", "space_group": "C2/c", "property": "point defect", "of": {"defect": "Li on Ca's site"}, "method": {"name": "HSE06 supercell at one k-point, with the atoms held where r²SCAN left them after a search in PBEsol, and corrected for its size", "program": "VASP 6.6.1, with our DFT code for the band gap and the permittivities, and pydefect 0.10.1 for the correction", "known_error": "Only two deep acceptors' levels were checked, which were 0.06 and 0.13 eV deeper than measured; it binds localised holes less deeply than our study in r²SCAN, by up to 2 eV in the widest gaps."}, "notes": ["Charges from +3 to −1 were calculated, in a supercell of 80 atoms whose images lie 10.3 Å apart. There, at one mean-value k-point, away from Γ, VASP relaxed 17 defect structures with PBEsol, and then, with r²SCAN, the best at each charge that the defect held. A relaxation stops, often at its first step in the second functional, once it is predicted to gain under 4 meV more in the first or 8 meV in the second, and that gain is counted. One that runs out of steps may have up to 50 meV left. The size correction (after Kumagai and Oba) uses a static permittivity of 12 to 55 by axis.", "This Li has no valence electron left to give once the defect's charge is −1, so at +1 the further holes are on the host's atoms. Only the nearest neighbours are listed, so longer bonds may be left out.", "In such a compound of Ta, HSE06's gap may be too wide as well as too narrow, and the levels' depths err with it.", "The remaining notes are on the crystal's structure and ground state.", "In a wide-gap oxide of Ti, V, Nb, Ta, Mo or W, the gap in r²SCAN is typically 0 to 15% below the measured edge of absorption, by our tests."], "caution": "Some of these results are doubtful; see the notes after them.", "structure": {"cell": {"a": 6.719, "b": 8.939, "c": 7.368, "beta": 114.4}, "sites": [["Ca", "4e", 0, 0.3325, 0.25], ["Al", "4e", 0, 0.6835, 0.25], ["Ta", "4a", 0, 0, 0], ["O", "4e", 0, 0.0744, 0.25], ["O", "8f", 0.1037, 0.2038, 0.6128], ["O", "8f", 0.1913, 0.4419, 0.9127]], "relaxed_in": "r²SCAN", "starting_structure": "a calculated one from the Materials Project"}, "values": {"host_band_gap_eV": 5.54, "stable_charges": null, "transition_levels": [{"charges": "+2/+1", "above_valence_band_eV": null, "below_conduction_band_eV": null}, {"charges": "+1/-1", "above_valence_band_eV": null, "below_conduction_band_eV": null}]}, "ground_state": {"method": "r²SCAN", "program": "our DFT code", "energy_above_hull_meV_per_atom": 7, "magnetic_order": "none"}, "notes_on_the_results": {"notes": ["VASP then ran HSE06 on four of the defect's structures and on the perfect cell, with the atoms held. Those are the states that were stable in r²SCAN or might become so, and the hybrid hasn't tested any other charge. The valence-band top is the perfect cell's highest level, moved by r²SCAN's step from its k-point to the true top, and the gap of 5.5 eV is HSE06's by our DFT code. These values leave out spin–orbit coupling, which narrows the ground state's gap by 0.05 eV.", "The study in r²SCAN has these doubts. The closed shell at a charge of +1 came out unstable beside a stable open one, from whose structure it wasn't started. So a lower form or spin of it may have been missed, and its energy and levels aren't settled. By this method a hole also traps itself in the perfect crystal, by 1.01 eV, so no more than the rest of its depth binds it to the defect. The hybrid ran only on its structures, so a level beside a charge of +1 isn't settled here either.", "As the Fermi level rises through the gap, the defect's charge seems to go from +2 to +1, then −1. (+2/+1) isn't settled, and came out 0.53 eV above the valence-band top and 5.01 eV below the conduction-band bottom. (+1/−1) isn't settled, and came out 0.89 eV above the valence-band top and 4.65 eV below the conduction-band bottom. It takes more than one electron at once (negative U), and there the charge 0 lies 0.11 eV higher.", "Counting from the valence-band top, the study from r²SCAN's energies, in the same gap, has (+2/0) unsettled at 0.55 eV; (0/−1) at 1.27 eV. That study's energy at a charge of 0 isn't plain r²SCAN's, whose self-interaction tends to spread a carrier. The trapped hole's energy is taken from its orbital, as calculated in the same structure without that carrier. Not all of that study's levels are settled.", "At a charge of −1, it has 4 O at 1.97 to 2.24 Å, where Ca had 7 O at 2.31 to 2.72 Å (of which 3 O are now 3.24 to 3.50 Å away), and lies 0.9 Å off the site. At a charge of +1, it has 4 O at 1.99 to 2.56 Å, where Ca had 7 O at 2.31 to 2.72 Å (of which 3 O are now 3.00 to 3.31 Å away), and lies 0.8 Å off the site, and one O atom has moved 1.6 Å off its site, and two O have formed a bond of 1.50 Å. At a charge of +2, with one unpaired electron and 52% of the atoms' spin on one O, it has 5 O at 2.02 to 2.48 Å, where Ca had 7 O at 2.31 to 2.72 Å (of which 3 O are now 2.94 to 3.46 Å away), and lies 1.0 Å off the site, and one O atom has moved 1.7 Å off its site, and two O have formed a bond of 1.42 Å.", "At a charge of +2, HSE06 leaves a force of 1.7 eV/Å, net of any in the perfect cell, on an atom, so that state might gain up to some tenths of an eV by relaxing. With self-interaction taken out, the study in r²SCAN traps a hole 1.27 eV from the valence-band top, at a charge of 0. Methods can differ by half an eV or more on such a carrier, even on one structure."]}, "run_times": {"this_property": ["Our DFT code, r²SCAN single point (16 atoms, 48 k-points): 11 s on 4 vCPUs (Intel Xeon Platinum 8488C).", "Our DFT code, HSE06 single point with band energies (16 atoms, 30 k-points, bands at 2 k-points): 37 s on 16 vCPUs (AMD EPYC).", "Our DFT code, r²SCAN single point with band energies (16 atoms, 96 k-points, bands at 4 k-points): 16 s on 4 vCPUs (AMD EPYC).", "Our DFT code, r²SCAN DFPT Γ-point phonons, permittivity and Born charges with their ground state (16 atoms, 48 k-points, further k-points of its own for the field's response): 32 s on 16 vCPUs (AMD EPYC).", "pydefect, finite-size charge corrections, 37 runs: 2 to 4 s each on 4 vCPUs (AMD EPYC), summing to 1.8 min.", "Its runs, timed or not, include those on the perfect crystal, and the semilocal search for the defect's structures."]}}